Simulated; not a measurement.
{"formula": "LaAgSn2Te4", "space_group": "P2/m", "property": "Bader charges", "method": {"name": "r²SCAN+rVV10, with Bader's analysis of the density", "program": "our DFT code", "known_error": "In our tests on over 100 crystals, our DFT code's and VASP's mean charges of an element differed by 0.01 e in the median, and by about 0.3 e at most, in perchlorates, where our DFT code's match a calculation with all the electrons."}, "notes": ["Sites are numbered by element in the order of the structure's list, and are given only where an element's atoms differ by 0.05 e or more.", "A Bader charge is not an oxidation state: in a salt it's usually smaller, and in an alloy it also counts how the atoms share the space.", "Our own script averages the atoms' charges, and gives any maximum of the density on a bond between two like atoms of a non-metal or metalloid to those atoms.", "The values leave out spin–orbit coupling.", "The remaining notes are on the crystal's structure and ground state.", "r²SCAN+rVV10 puts Cu's and Ag's filled d levels too high, so such a compound's gap is typically 0.6 to 1.1 eV too narrow, and can close."], "structure": {"cell": {"a": 7.585, "b": 4.486, "c": 7.942, "beta": 109.63}, "sites": [["Ag", "1a", 0, 0, 0], ["La", "1e", 0.5, 0.5, 0], ["Sn", "1f", 0, 0.5, 0.5], ["Sn", "1g", 0.5, 0, 0.5], ["Te", "2m", 0.2445, 0, 0.7476], ["Te", "2n", 0.2389, 0.5, 0.2421]], "relaxed_in": "r²SCAN+rVV10", "starting_structure": "a calculated one from the Alexandria database"}, "values": {"mean_charges_e": {"Ag": 0.26, "La": 1.68, "Sn": 0.74, "Te": -0.86}, "charges_of_unlike_sites_e": {"Sn1": 0.8, "Sn2": 0.69, "Te1": -0.91, "Te2": -0.8}, "mean_basin_volumes_Å3": {"Ag": 22.7, "La": 23.6, "Sn": 25.6, "Te": 39.2}}, "ground_state": {"method": "r²SCAN+rVV10", "program": "our DFT code", "energy_above_hull_meV_per_atom": 103, "magnetic_order": "none"}, "run_times": {"this_property": ["Our DFT code, r²SCAN+rVV10 single point with Bader charges (8 atoms, 144 k-points): 32 s on 4 vCPUs (AMD EPYC)."]}}